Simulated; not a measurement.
{"formula": "NiCr2O4", "space_group": "Fd-3m", "property": "relaxed structure and ground state", "method": {"name": "r²SCAN0", "program": "dft", "in_general": "The crystal is relaxed with density functional theory in a plane-wave PAW code, using r²SCAN0, a hybrid of r²SCAN with a quarter of exact exchange, with spin. DFT starts from a learned potential's guess (PET-MAD or PET-OMat) where that lies near the starting structure, and from the starting structure too where the guess goes far. A few collinear magnetic orders are tried wherever a moment survives, and the relaxation keeps the starting symmetry unless such an order lowers it. All this is at 0 K, for perfectly ordered crystals, without zero-point energy, spin–orbit coupling, a Hubbard U or long-range dispersion forces. Here r²SCAN relaxes each crystal first and searches its magnetic orders. r²SCAN0 then relaxes it again on a coarser k-mesh, and its energy is corrected to the usual mesh by the change that r²SCAN shows between the two. In HSE06, where we tested it, that leaves an error of about 2 meV per atom in an insulator, and up to 20 in a metal. Where both functionals give a crystal no moments and a gap of over 0.15 eV, and r²SCAN shows that the coarser mesh displaces its structure, that is corrected in the same way.", "caveats": ["Elemental Ni's magnetic order and energy are in doubt, since its d orbitals have several states. In our tests in HSE06, a ferromagnet of lower symmetry lay 0.05 eV per atom below the cubic one that was compared."]}, "notes": ["Elemental Ni's magnetic order and energy are in doubt, since its d orbitals have several states. In our tests in HSE06, a ferromagnet of lower symmetry lay 0.05 eV per atom below the cubic one that was compared."], "structure": {"origin_choice": 2, "cell": {"a": 8.29}, "sites": [["Ni", "8a", 0.125, 0.125, 0.125], ["Cr", "16d", 0.5, 0.5, 0.5], ["O", "32e", 0.2615, 0.2615, 0.2615]], "relaxed_in": "r²SCAN0", "starting_structure": "a measured one from the Crystallography Open Database", "before_relaxation": {"space_group": "Fd-3m", "origin_choice": 2, "cell": {"a": 8.309}, "sites": [["Ni", "8a", 0.125, 0.125, 0.125], ["Cr", "16d", 0.5, 0.5, 0.5], ["O", "32e", 0.2615, 0.2615, 0.2615]]}}, "values": {"volume_Å3_per_atom": 10.17, "density_g_per_cm3": 5.29, "formation_energy_eV_per_atom": -2.386, "band_gap_eV": 5.43, "least_direct_gap_eV": 5.46, "magnetic_order": "antiferromagnetic", "net_spin_moment_μB_per_formula_unit": 0.0, "largest_atomic_spin_moment_μB": 2.46}, "measured": ["Measured at 302 K: a = 8.309 Å (Ueno et al., Acta Crystallographica C, 1999; COD 2009226). The relaxed volume is 0.7% smaller. In the measured cell, the relaxed fractional coordinates put every atom within 0.01 Å of its measured place."], "notes_on_the_results": {"notes": ["Relaxed NiCr₂O₄: space group Fd-3m, 14 atoms in the primitive cell, 10.17 Å³ per atom, 5.29 g/cm³", "Neighbours: Ni has 4 O at 1.96 Å [NiO₄ tetrahedron]. Cr has 6 O at 1.98 Å [CrO₆ octahedron, angles 84 to 96°]. O has 1 Ni at 1.96 Å and 3 Cr at 1.98 Å. The shortest Cr–Cr distance is 2.93 Å, Ni–Cr 3.44 Å and Ni–Ni 3.59 Å.", "Formation energy: −2.386 eV per atom, from fcc Ni (space group Fm-3m, antiferromagnetic in the lowest state that our search found in r²SCAN0, unlike the real metal), antiferromagnetic bcc Cr (space group Im-3m) and O₂ molecules.", "Magnetism: undecided, since the states that were compared may fill their orbitals differently. The results here are for the one that ends lowest, which is antiferromagnetic, with no net moment. That doubt is from r²SCAN's search. Spins are opposed in 7/12 of the Cr–Cr pairs at 2.93 Å and in 5/8 of the Cr–Ni pairs at 3.44 Å. The moments within atomic spheres, whose radii are about 0.4 of each atom's shortest bond and so grow with it, are Ni ±1.72, Cr ±2.46, O 0.00 μB. r²SCAN searched the magnetic orders from 20 collinear starts, and its best with opposed spins was then relaxed in r²SCAN0, as were parallel spins. In r²SCAN0 it lies 33 meV per Ni or Cr atom below them.", "This order strains the crystal by up to 2.5% and shifts atoms by up to 0.07 Å, which is averaged out in the structure above. Before that averaging, half of Cr has 6 O (4 at 1.97, 1 at 1.98 and 1 at 1.99 Å) and half has 6 O at 1.97 to 2.00 Å.", "r²SCAN had relaxed the crystal to 10.16 Å³ per atom.", "Band gap (r²SCAN0): 5.43 eV, indirect. The least direct gap is 5.46 eV. That is in the zone of the magnetic cell, which is twice as large as the crystal's primitive cell and folds its bands. On this structure r²SCAN's gap is 1.10 eV, and its least direct gap is 1.15 eV."]}, "run_times": {"this_calculation": ["r²SCAN single point, 10 runs (14 atoms, spin-polarised): from 12 s (5×5×5 k-mesh, light settings) to 47 s (9×9×9 k-mesh) on 4 vCPUs (Intel Xeon), summing to 3.6 min.", "r²SCAN relaxation, 3 runs (spin-polarised): from 45 s (14 atoms, 7×7×7 k-mesh, 5 steps) to 89 s (28 atoms, 36 k-points, 7 steps) on 16 vCPUs, summing to 3.3 min.", "r²SCAN relaxation (14 atoms, 4×4×4 k-mesh, spin-polarised, 6 steps): 76 s on 4 vCPUs (Intel Xeon).", "r²SCAN single point, 12 runs: from 7 s (14 atoms, 5×5×5 k-mesh, light settings) to 2.5 min (28 atoms, 32 k-points, spin-polarised) on 4 vCPUs (Intel Xeon), summing to 7.2 min.", "r²SCAN single point, 14 runs (spin-polarised): from 9 s (28 atoms, 64 k-points, light settings) to 1.9 min (28 atoms, 256 k-points) on 16 vCPUs, summing to 7.5 min.", "r²SCAN relaxation, 6 runs (spin-polarised): from 12 s (14 atoms, 5×5×5 k-mesh, 8 steps) to 2.2 min (28 atoms, 36 k-points, 15 steps) on 16 vCPUs, summing to 5.5 min.", "r²SCAN0 single point (28 atoms, 32 k-points, spin-polarised): 4.0 min on 16 vCPUs (Intel Xeon).", "r²SCAN0 single point (28 atoms, 32 k-points, spin-polarised): 95 s on 32 vCPUs (AMD EPYC).", "PBEsol+U single point, 4 runs (28 atoms, 15 k-points, spin-polarised): 12 to 29 s each on 4 vCPUs, summing to 76 s.", "PBEsol+U search for the lowest filling of the orbitals, 2 runs (28 atoms, 15 k-points, spin-polarised, light settings): 2.4 to 2.5 min each on 4 vCPUs (AMD EPYC).", "r²SCAN0 single point (28 atoms, 32 k-points, spin-polarised): 10 min on 16 vCPUs (AMD EPYC).", "r²SCAN0 single point (28 atoms, 32 k-points, spin-polarised): 13 min on 32 vCPUs (Intel Xeon).", "r²SCAN0 relaxation (28 atoms, 32 k-points, spin-polarised, 6 steps): 4.5 min on 16 vCPUs (AMD EPYC).", "r²SCAN0 relaxation (28 atoms, 32 k-points, spin-polarised, 6 steps): 3.8 min on 32 vCPUs (AMD EPYC).", "r²SCAN single point with band energies, 3 runs (28 atoms, 147 k-points, spin-polarised): from 31 s (bands at 15 k-points) to 78 s (bands at 88 k-points) on 16 vCPUs (AMD EPYC), summing to 2.5 min.", "r²SCAN0 single point with band energies (28 atoms, 24 k-points, bands at 5 k-points, spin-polarised): 2.0 min on 16 vCPUs (AMD EPYC).", "Together these used 22 vCPU-hours."]}}